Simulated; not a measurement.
{"formula": "CaGeS2", "space_group": "Pmc2_1", "property": "refractive index and optical absorption", "method": {"name": "r²SCAN by independent particles, moved to HSE06's gap, without excitons, local fields, phonons or spin–orbit coupling", "program": "dft", "known_error": "In our tests on 54 crystals with direct gaps over 1.2 eV, it missed the refractive index measured below the gap by 3% on average, while Abbe numbers were about a quarter too high, and absorption near the edge was often only half the measured."}, "notes": ["The onsets share the error of HSE06's gap. In our tests on 150 semiconductors to which it gave 1 to 4 eV, HSE06 missed the measured gap by 0.3 eV on average, and was up to about 1 eV too narrow in ionic ones.", "Coordinates of k are in the reciprocal axes of the conventional cell."], "caution": "Some of these results are doubtful; see the notes after them.", "values": {"refractive_index_at_long_wavelengths": 3.09, "electronic_permittivity": 9.53, "refractive_index_at_589_nm": 3.4, "refractive_index_at_589_nm_by_polarisation": {"along a": 3.99, "along b": 3.09, "along c": 3.1}, "birefringence_at_long_wavelengths": 0.626, "birefringence_at_589_nm": 0.905, "abbe_number": null, "onset_of_direct_absorption_at_1_per_μm_eV": 1.11, "onset_above_band_gap_eV": 0.06, "onset_of_direct_absorption_at_10_per_μm_eV": 1.78, "direct_absorption_at_589_nm_per_μm": 13, "efficiency_of_an_ideal_solar_cell_0.5_μm_thick_by_direct_absorption_percent": 29.8}, "structure": {"cell": {"a": 3.929, "b": 3.971, "c": 10.846}, "sites": [["Ca", "2a", 0, 0.1901, 0], ["Ge", "2b", 0.5, 0.3786, 0.2346], ["S", "2a", 0, 0.2402, 0.7252], ["S", "2b", 0.5, 0.3097, 0.4454]], "relaxed_in": "r²SCAN", "starting_structure": "a calculated one from the Open Quantum Materials Database"}, "ground_state": {"method": "r²SCAN", "program": "dft", "energy_above_hull_meV_per_atom": 87, "magnetic_order": "none"}, "notes_on_the_results": {"notes": ["Every transition is moved up by 0.21 eV, which makes the least direct gap 1.06 eV, as in HSE06. That is also its band gap.", "The transition across r²SCAN's least direct gap, at the zone-boundary point k = (0, 0.5, 0), is allowed: its Kane energy 2|p|²/m is 1.47 eV, as a mean over polarisations (0.00 along a, 4.4 along b and 0.00 along c).", "Some polarisation reaches 1 per μm at 1.06 eV, and at 1.64 eV all of them do, a spread of 0.58 eV. By axis, it is first reached at 1.23 eV along a, 1.06 eV along b and 1.64 eV along c.", "Up to 8 eV, the mean ε₂, smoothed by 0.1 eV, has peaks of 11 at 3.3 eV and 9.4 at 5.5 eV.", "Light of 589 nm lies above the direct gap, so the index there is the real part of a complex one, which we haven't tested and which can change fast with the wavelength. The mean index rises by 0.1193 from 656 to 486 nm, for an Abbe number of 20.2, which doesn't count, since the crystal absorbs at or near those wavelengths.", "Sunlight (AM1.5G) offers 45.3 mA/cm² above the band gap of 1.06 eV, of which a film 500 nm thick on a mirror, with no reflection at its front, absorbs 42.3. With only the radiative loss of a perfect absorber with that gap, a film's efficiency would be 29.8%.", "The remaining notes are on the crystal's structure and ground state.", "At its size, the gap in r²SCAN is typically 20 to 40% too narrow, by our tests, and can be under half the real one."]}, "run_times": {"this_property": ["HSE06 single point (8 atoms, 96 k-points): 19 s on 16 vCPUs (AMD EPYC).", "r²SCAN single point with independent-particle optics (8 atoms, 196 k-points, 98-point k-mesh for the optics, 79 bands, k·p interpolation between the k-points): 49 s on 4 vCPUs (AMD EPYC).", "r²SCAN single point with independent-particle optics (8 atoms, 196 k-points, 1 k-point for the optics, 22 empty bands): 21 s on 4 vCPUs (AMD EPYC).", "Together these used 9.7 vCPU-minutes."]}}